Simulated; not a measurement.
{"material": "Fd-3m LaPt₂(100) on C2/c Cu₆Sn₅(001)", "family": "joints between two conductors", "design": {"substrate": "Cu6Sn5", "film": "LaPt2", "fit": 1}, "method": "One abrupt interface between two stoichiometric slabs in vacuum, at 0 K, with the film strained to the substrate. Indices are on the axes of each space group's standard setting. Each crystal was relaxed beforehand in r²SCAN+rVV10 in VASP. The learned potential PET-MAD ranked its faces and endings, and with D3 chose the arrangement, and but for magnetic metals and some other magnets set the film's thinning and inner displacements and each slab's far face, which DFT holds as they are. r²SCAN+rVV10 in our DFT code (PAW, 480 eV, dipole correction) relaxed up to 6 Å on each side of the interface, and the same atoms of each slab alone, for up to three pairs of endings. The values are those of the pair with the highest work of separation less the cost of its two cuts, which is the potential's less what the bare slabs gain in DFT.", "check_against_measurements": {"summary": "The works were compared with published values for 30 pairs. The 6 pairs of solid elements, whose values rest on estimated surface energies, were 0.27 J/m² off (root mean square), but the 24 of a metal on a carbide, nitride or boride, mostly measured as liquid drops and then raised by 28% (the median by which the solid metals' calculated surface energies exceed their liquids' measured surface tensions), were 1.3 J/m² too high on average, and their differences hardly beat predicting none (1.15 against 1.26 J/m²). The work functions of 41 faces, nearly all of elements, were 0.31 eV off, and 0.11 eV too low on average. Works between other compounds, and the distance, are unchecked. About a fifth of the library was added after this comparison: most of its magnets, ordered alloys and semimetals, every crystal of over 24 atoms, and those with Pr, Nd or a noble gas.", "properties": {"work of separation": {"bar": "missed, with an error in a change of 1.18 J/m², against a bar of 0.45 and 1.44 for predicting no change", "least_change_taken_as_resolved": "1.45 J/m²"}, "contact potential": {"bar": "missed, with an error in a change of 0.41 eV, against a bar of 0.30 and 0.82 for predicting no change", "least_change_taken_as_resolved": "0.45 eV"}}}, "warnings": ["Nothing tests how far the two crystals would react in time, or whether this interface could be grown. Other faces, endings or oxygen contents can give very different values."], "caution": "Some of these results are doubtful; see the notes after them.", "substrate": {"formula": "Cu6Sn5", "space_group": "C2/c", "lattice_lengths_A": [10.944, 7.237, 9.824], "face": "(001)", "cells_in_the_ending": 1, "outer_planes_before_relaxing": "Cu, Sn at 0.3 Å, Cu at 0.9 Å, CuSn at 1.4 Å", "on_the_relaxed_bare_face": "each element's outermost atom lies at a depth of 0.0 Å for Sn and 0.3 Å for Cu", "bare_work_function_eV": 4.56}, "film": {"formula": "LaPt2", "space_group": "Fd-3m", "lattice_lengths_A": [7.801, 7.801, 7.801], "face": "(100)", "cells_in_the_ending": 1, "outer_planes_before_relaxing": "Pt, La at 1.0 Å, Pt₂ at 2.0 Å, La at 2.9 Å (the cut goes through a plane of Pt₂, and leaves it partly filled, with Pt)", "on_the_relaxed_bare_face": "each element's outermost atom lies at a depth of 0.0 Å for Pt and 0.3 Å for La", "note": "The lattice lengths are the unstrained crystal's, and the bare levels the strained film's.", "bare_work_function_eV": 3.45}, "fit": "4 cells of LaPt₂(100) on 3 of Cu₆Sn₅(001), with [01-1] along [100], in 118.8 Å² and 171 atoms; the film is strained by −0.8% and −1.6% in the plane and +1.7% along its normal", "values": {"work_of_separation_J_per_m2": 2.46, "shortest_distance_across_A": 2.5, "contact_potential_eV": -1.11}, "standard_errors": {}, "definitions": {"work_of_separation_J_per_m2": "The energy to part the interface into two relaxed slabs, with the film still strained.", "shortest_distance_across_A": "The shortest distance between an atom of the substrate and one of the film.", "contact_potential_eV": "The film's work function less the substrate's, on the bare faces that join."}, "search": ["the learned potential PET-MAD, with D3's dispersion, relaxed 96 placings of 9 pairs of endings, and has a work of separation of 2.65 J/m² for this one", "Cu₆Sn₅ ends, before relaxing and in one cell of its face, in Cu, Sn at 0.3 Å, Cu at 0.9 Å, CuSn at 1.4 Å", "LaPt₂ ends, before relaxing and in one cell of its face, in Pt, La at 1.0 Å, Pt₂ at 2.0 Å, La at 2.9 Å (the cut goes through a plane of Pt₂, and leaves it partly filled, with Pt)"], "other_endings": ["in the same DFT with Cu₆Sn₅ ending in Cu, CuSn at 0.9 Å, Sn at 1.3 Å, Cu at 2.1 Å and LaPt₂ ending in La, Pt₂ at 1.0 Å, La at 2.0 Å, Pt₂ at 2.9 Å, which ranks 0.24 J/m² behind: contact potential −2.32 eV and work of separation 2.11 J/m², with a bare work function of 4.60 eV for Cu₆Sn₅, a bare work function of 2.28 eV for LaPt₂ and Pt–Cu nearest across (its joined cell's furthest atom, of La, moved 2.03 Å; less sure, for a rearranged joined cell and a rearranged bare slab)", "in the same DFT with Cu₆Sn₅ ending in Cu, CuSn at 0.9 Å, Sn at 1.3 Å, Cu at 2.1 Å, which ranks 0.24 J/m² behind: contact potential −1.15 eV and work of separation 2.25 J/m², with a bare work function of 4.60 eV for Cu₆Sn₅ and Pt–Cu nearest across (its joined cell's furthest atom, of Cu, moved 2.47 Å; less sure, for a rearranged joined cell, a rearranged bare slab and the start of a reaction or of mixing)"], "bonding": "shortest distance across 2.50 Å (Pt–Cu, the film's atom first); contacts within 1.17 times their covalent radii and 0.7 Å of both atoms' shortest: Pt–Cu 13.5 per nm² at 2.50–2.98 Å, Pt–Sn 12.6 per nm² at 2.66–3.09 Å, La–Cu 9.3 per nm² at 3.00–3.38 Å, La–Sn 5.9 per nm² at 3.22–3.81 Å", "structure": {"cell_A": [[9.128, 6.036, 0.0], [-10.552, 6.036, 0.0], [0.0, 0.0, 40.32]], "symbols": "Sn Cu Sn Cu Sn Cu Cu Sn Cu Sn Cu Sn Cu Sn Cu Sn Cu Cu Sn Cu Sn Cu Sn Cu Sn Cu Sn Cu Cu Sn Cu Sn Cu Sn Cu Sn Cu Sn Cu Cu Sn Cu Sn Cu Sn Cu Sn Cu Sn Cu Cu Sn Cu Sn Cu Sn Cu Sn Cu Sn Cu Cu Sn Cu Sn Cu Sn Cu Sn Cu Sn Cu Cu Sn Cu Sn Cu Sn Cu Sn Cu Sn Cu Cu Sn Cu Sn Cu Sn Cu Sn Cu Sn Cu Cu Sn Cu Sn Cu Pt La Pt Pt La Pt Pt La Pt Pt La Pt Pt La Pt Pt La Pt Pt La Pt Pt La Pt Pt La Pt Pt La Pt Pt La Pt Pt La Pt Pt La Pt Pt La Pt Pt La Pt Pt La Pt Pt La Pt Pt La Pt Pt La Pt Pt La Pt Pt La Pt Pt La Pt Pt La Pt Pt La Pt", "substrate_atoms": 99, "positions_from_the_learned_potential_A": [[-4.97, 3.8, 7.31], [-2.14, 7.28, 7.76], [0.81, 10.61, 7.67], [-4.1, 5.97, 8.56], [0.27, 7.56, 8.68], [-6.16, 4.87, 9.5], [-1.81, 6.08, 9.95], [3.24, 8.25, 9.91], [1.0, 9.59, 10.35], [-1.35, 10.73, 10.92], [-0.87, 8.1, 11.23], [-6.94, 5.51, 12.04], [-2.77, 6.85, 12.29], [1.42, 8.21, 12.58], [-4.65, 5.57, 13.35], [-1.61, 8.96, 13.68], [-6.55, 4.13, 14.27], [2.84, 7.62, 14.72], [-8.84, 5.45, 14.72], [0.61, 8.86, 15.18], [0.74, 6.24, 15.73], [-1.41, 7.69, 16.17], [2.8, 9.24, 16.85], [-3.35, 6.43, 17.04], [-0.39, 9.63, 17.66], [-5.24, 5.22, 18.15], [-0.94, 6.71, 18.95], [-6.26, 4.77, 20.34], [-0.81, 11.35, 19.57], [2.1, 7.69, 19.32], [0.77, 9.72, 20.5], [-5.6, 6.94, 21.64], [-2.71, 7.07, 21.28], [-2.4, 9.84, 7.31], [1.85, 1.24, 7.76], [4.8, 4.57, 7.67], [-1.53, 12.0, 8.56], [-6.29, 7.56, 8.68], [6.96, 4.87, 9.5], [-8.37, 6.08, 9.95], [-3.32, 8.25, 9.91], [4.99, 3.56, 10.35], [2.64, 4.69, 10.92], [-7.43, 8.1, 11.23], [6.18, 5.51, 12.04], [1.22, 0.81, 12.29], [-5.14, 8.21, 12.58], [-2.08, 11.6, 13.35], [2.38, 2.92, 13.68], [-3.99, 10.16, 14.27], [-3.72, 7.62, 14.72], [4.28, 5.45, 14.72], [-5.95, 8.86, 15.18], [-5.78, 6.22, 15.78], [-8.03, 7.58, 16.11], [-3.45, 9.3, 16.73], [-9.97, 6.36, 17.17], [3.29, 3.75, 17.24], [7.64, 5.42, 18.26], [-7.68, 6.37, 18.71], [5.54, 4.16, 18.56], [3.41, 5.22, 19.38], [-4.19, 7.71, 19.19], [3.88, 2.59, 19.51], [-1.67, 9.54, 21.34], [1.48, 3.35, 19.75], [1.59, 3.8, 7.31], [4.42, 7.28, 7.76], [-1.76, 4.57, 7.67], [2.46, 5.97, 8.56], [-2.3, 1.53, 8.68], [0.4, 4.87, 9.5], [4.75, 6.08, 9.95], [0.67, 2.22, 9.91], [-1.57, 3.56, 10.35], [-3.92, 4.69, 10.92], [-3.43, 2.07, 11.23], [-0.38, 5.51, 12.04], [3.79, 6.85, 12.29], [-1.15, 2.18, 12.58], [1.91, 5.57, 13.35], [-4.18, 2.92, 13.68], [0.01, 4.13, 14.27], [0.27, 1.59, 14.72], [-2.28, 5.45, 14.72], [-1.96, 2.83, 15.18], [7.33, 6.25, 15.76], [5.11, 7.66, 16.13], [0.33, 3.09, 16.8], [3.15, 6.47, 17.07], [-3.04, 3.73, 17.39], [1.21, 5.29, 18.12], [5.45, 6.82, 18.86], [-0.84, 4.07, 18.84], [-3.07, 5.25, 19.48], [-0.6, 1.6, 19.53], [-2.99, 2.03, 21.4], [1.95, 5.32, 21.48], [-4.49, 3.14, 19.66], [5.63, 4.37, 33.01], [-6.54, 7.87, 32.72], [5.78, 6.58, 31.44], [3.53, 5.09, 31.45], [-4.33, 9.5, 30.49], [-5.92, 6.95, 29.51], [3.14, 3.17, 29.49], [4.71, 5.76, 28.51], [-5.5, 8.8, 27.52], [-3.22, 10.31, 27.51], [2.36, 4.33, 26.52], [5.43, 4.68, 25.57], [-3.58, 8.41, 25.62], [-6.51, 8.13, 24.58], [5.81, 6.58, 23.56], [3.5, 5.13, 23.66], [5.57, 4.39, 21.56], [7.92, 6.08, 21.64], [1.06, 1.35, 33.01], [-1.97, 10.89, 32.72], [1.22, 3.56, 31.44], [-1.04, 2.07, 31.45], [-8.9, 6.48, 30.49], [-1.36, 9.97, 29.51], [7.7, 6.19, 29.49], [0.14, 2.74, 28.51], [-10.06, 5.78, 27.52], [-7.78, 7.29, 27.51], [-2.14, 1.25, 26.52], [0.88, 1.61, 25.53], [-8.23, 5.38, 25.49], [-2.26, 10.91, 24.43], [1.21, 3.57, 23.65], [-1.03, 1.99, 23.57], [-8.9, 6.43, 22.31], [3.09, 2.84, 21.87], [-1.93, 5.88, 33.01], [-3.54, 3.34, 32.72], [-1.78, 8.09, 31.44], [-4.03, 6.6, 31.45], [-1.34, 4.97, 30.49], [-2.93, 2.42, 29.51], [-4.42, 4.68, 29.49], [-2.85, 7.27, 28.51], [-2.51, 4.27, 27.52], [-0.22, 5.78, 27.51], [-5.2, 5.73, 26.5], [-2.1, 6.17, 25.61], [-0.64, 3.87, 25.58], [-3.51, 3.57, 24.47], [-1.74, 8.01, 23.61], [-3.97, 6.54, 23.7], [-1.12, 4.39, 21.81], [0.13, 7.36, 21.53], [2.63, 8.89, 33.01], [1.02, 6.36, 32.72], [-6.34, 5.07, 31.44], [0.53, 9.62, 31.45], [3.23, 7.99, 30.49], [1.63, 5.44, 29.51], [0.14, 7.7, 29.49], [-7.41, 4.25, 28.51], [2.06, 7.29, 27.52], [-4.79, 2.76, 27.51], [-0.54, 8.85, 26.49], [2.43, 9.16, 25.47], [3.96, 6.97, 25.55], [0.75, 6.51, 24.42], [-6.33, 5.06, 23.52], [0.52, 9.58, 23.4], [3.2, 8.24, 22.38], [-4.07, 4.55, 21.76]], "relaxed_positions_A": [[-4.97, 3.8, 7.31], [-2.14, 7.28, 7.76], [0.81, 10.61, 7.67], [-4.1, 5.97, 8.56], [0.27, 7.56, 8.68], [-6.16, 4.87, 9.5], [-1.81, 6.08, 9.95], [3.24, 8.25, 9.91], [1.0, 9.59, 10.35], [-1.35, 10.73, 10.92], [-0.87, 8.1, 11.23], [-6.94, 5.51, 12.04], [-2.77, 6.85, 12.29], [1.42, 8.21, 12.58], [-4.65, 5.57, 13.35], [-1.61, 8.96, 13.68], [-6.55, 4.13, 14.27], [2.84, 7.62, 14.72], [-8.84, 5.45, 14.72], [0.61, 8.86, 15.18], [0.75, 6.22, 15.74], [-1.43, 7.68, 16.13], [2.79, 9.23, 16.84], [-3.35, 6.41, 17.04], [-0.44, 9.6, 17.66], [-5.24, 5.21, 18.18], [-0.86, 6.71, 19.07], [-6.24, 4.76, 20.39], [-0.85, 11.3, 19.6], [2.16, 7.69, 19.36], [0.78, 9.68, 20.51], [-5.6, 6.93, 21.69], [-2.72, 7.12, 21.33], [-2.4, 9.84, 7.31], [1.85, 1.24, 7.76], [4.8, 4.57, 7.67], [-1.53, 12.0, 8.56], [-6.29, 7.56, 8.68], [6.96, 4.87, 9.5], [-8.37, 6.08, 9.95], [-3.32, 8.25, 9.91], [4.99, 3.56, 10.35], [2.64, 4.69, 10.92], [-7.43, 8.1, 11.23], [6.18, 5.51, 12.04], [1.22, 0.81, 12.29], [-5.14, 8.21, 12.58], [-2.08, 11.6, 13.35], [2.38, 2.92, 13.68], [-3.99, 10.16, 14.27], [-3.72, 7.62, 14.72], [4.28, 5.45, 14.72], [-5.95, 8.86, 15.18], [-5.78, 6.21, 15.78], [-8.04, 7.58, 16.1], [-3.47, 9.31, 16.72], [-9.95, 6.33, 17.18], [3.31, 3.73, 17.27], [7.65, 5.45, 18.22], [-7.69, 6.35, 18.72], [5.55, 4.15, 18.62], [3.41, 5.19, 19.43], [-4.22, 7.68, 19.19], [3.87, 2.58, 19.54], [-1.61, 9.56, 21.48], [1.46, 3.37, 19.82], [1.59, 3.8, 7.31], [4.42, 7.28, 7.76], [-1.76, 4.57, 7.67], [2.46, 5.97, 8.56], [-2.3, 1.53, 8.68], [0.4, 4.87, 9.5], [4.75, 6.08, 9.95], [0.67, 2.22, 9.91], [-1.57, 3.56, 10.35], [-3.92, 4.69, 10.92], [-3.43, 2.07, 11.23], [-0.38, 5.51, 12.04], [3.79, 6.85, 12.29], [-1.15, 2.18, 12.58], [1.91, 5.57, 13.35], [-4.18, 2.92, 13.68], [0.01, 4.13, 14.27], [0.27, 1.59, 14.72], [-2.28, 5.45, 14.72], [-1.96, 2.83, 15.18], [7.33, 6.25, 15.75], [5.1, 7.66, 16.13], [0.34, 3.09, 16.8], [3.16, 6.45, 17.1], [-3.05, 3.69, 17.43], [1.23, 5.29, 18.15], [5.47, 6.81, 18.94], [-0.84, 4.06, 18.84], [-3.04, 5.28, 19.48], [-0.58, 1.59, 19.58], [-2.99, 2.0, 21.52], [1.95, 5.33, 21.55], [-4.43, 3.14, 19.76], [5.62, 4.38, 33.06], [-6.55, 7.88, 32.76], [5.77, 6.59, 31.49], [3.52, 5.1, 31.49], [-4.34, 9.51, 30.54], [-5.93, 6.96, 29.56], [3.13, 3.18, 29.53], [4.7, 5.77, 28.55], [-5.51, 8.81, 27.56], [-3.23, 10.32, 27.56], [2.37, 4.33, 26.57], [5.41, 4.69, 25.65], [-3.61, 8.44, 25.66], [-6.53, 8.11, 24.64], [5.82, 6.57, 23.65], [3.52, 5.11, 23.72], [5.62, 4.34, 21.63], [7.93, 6.09, 21.72], [1.05, 1.36, 33.06], [-1.98, 10.9, 32.76], [1.21, 3.57, 31.49], [-1.05, 2.08, 31.49], [-8.9, 6.49, 30.54], [-1.37, 9.98, 29.56], [7.69, 6.2, 29.53], [0.14, 2.75, 28.55], [-10.07, 5.79, 27.56], [-7.79, 7.3, 27.56], [-2.17, 1.28, 26.57], [0.85, 1.63, 25.62], [-8.23, 5.43, 25.51], [-2.22, 10.95, 24.54], [1.23, 3.54, 23.74], [-1.04, 2.0, 23.66], [-8.9, 6.44, 22.33], [3.08, 2.86, 21.89], [-1.94, 5.89, 33.06], [-3.55, 3.35, 32.76], [-1.79, 8.1, 31.49], [-4.04, 6.61, 31.49], [-1.35, 4.98, 30.54], [-2.94, 2.43, 29.56], [-4.43, 4.69, 29.53], [-2.86, 7.28, 28.55], [-2.51, 4.28, 27.56], [-0.23, 5.79, 27.56], [-5.2, 5.74, 26.54], [-2.13, 6.18, 25.68], [-0.65, 3.9, 25.62], [-3.52, 3.61, 24.51], [-1.75, 8.02, 23.72], [-3.97, 6.57, 23.76], [-1.1, 4.35, 21.81], [0.12, 7.35, 21.65], [2.62, 8.91, 33.06], [1.01, 6.37, 32.76], [-6.35, 5.08, 31.49], [0.52, 9.63, 31.49], [3.22, 8.0, 30.54], [1.63, 5.45, 29.56], [0.13, 7.71, 29.53], [-7.42, 4.26, 28.55], [2.05, 7.3, 27.56], [-4.8, 2.77, 27.56], [-0.54, 8.85, 26.54], [2.43, 9.18, 25.54], [3.95, 6.99, 25.59], [0.74, 6.51, 24.49], [-6.32, 5.04, 23.57], [0.53, 9.59, 23.48], [3.2, 8.24, 22.45], [-4.04, 4.6, 21.8]], "largest_force_eV_per_A": 0.017}, "notes_on_the_results": {"warnings": ["The joined cell has rearranged, moving an atom of Sn in Cu₆Sn₅ by 3.2 Å and an atom of La in LaPt₂ by 1.4 Å, and another search could end elsewhere.", "The crystals have begun to react or mix, and the values include that. These atoms have lost at least half of their shortest bonds to their own crystal, and are bonded to the other: 1 Cu of Cu₆Sn₅ (from Cu to Pt).", "Alone, the slab of Cu₆Sn₅ has rearranged, moving an atom of Cu by 2.6 Å. Its bare levels are that slab's, and the work is measured against it."]}, "run_times": ["structure search with the learned potential PET-MAD and D3 (171 atoms): 617 s on 16 vCPUs (Intel Xeon).", "r²SCAN+rVV10 relaxation of a slab in our DFT code, 7 runs (72 to 171 atoms): 66 to 1,203 s each on 16 vCPUs (Intel Xeon).", "r²SCAN+rVV10 single point of a slab in our DFT code, 3 runs (171 atoms): 354 to 512 s each on 60 vCPUs (AMD EPYC, Intel Xeon).", "r²SCAN+rVV10 single point of a slab in our DFT code, 4 runs (72 to 99 atoms): 162 to 405 s each on 16 vCPUs (Intel Xeon)."]}